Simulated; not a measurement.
{"formula": "C10H8Br4Cu2S8", "space_group": "P2_1/c", "property": "band gap", "method": {"name": "HSE06, without phonons or spin–orbit coupling, but for the values that name the coupling", "program": "dft", "known_error": "In our tests on 80 compounds of Cu or Ag, HSE06 missed the measured gap by 0.35 eV on average, and was usually too narrow."}, "notes": ["HSE06's band edges were sought on its k-mesh, at points where the ground state's bands lie at or near their edges, and where its own levels pointed to a narrower gap. So a place that symmetry doesn't fix is usually taken from those bands, and is only rough.", "The change that spin–orbit coupling makes to the gap is from HSE06 made self-consistent with it.", "Coordinates of k are in the reciprocal axes of the conventional cell.", "The remaining notes are on the crystal's structure and ground state.", "r²SCAN binds monovalent Cu in halides too weakly against divalent Cu and the metal, by 0.3 to 0.5 eV for each Cu atom in our tests against measurement. So it makes the real CuCl, CuBr and CuI unstable, and halides with less Cu too stable."], "caution": "Some of these results are doubtful; see the notes after them.", "values": {"band_gap_eV": 0.29, "gap_type": "direct", "valence_top_at": "near k = (0.37, 0, −0.42)", "conduction_bottom_at": "near k = (0.37, 0, −0.42)", "least_direct_gap_eV": 0.29, "band_gap_with_spin_orbit_eV": 0.28, "least_direct_gap_with_spin_orbit_eV": 0.28}, "structure": {"cell": {"a": 9.364, "b": 10.685, "c": 12.824, "beta": 128.74}, "sites": [["Cu", "4e", 0.1449, 0.0713, 0.041], ["C", "4e", 0.0673, 0.523, 0.854], ["C", "4e", 0.0874, 0.6012, 0.7783], ["C", "4e", 0.267, 0.1742, 0.8564], ["C", "4e", 0.3053, 0.0441, 0.8344], ["C", "4e", 0.4077, 0.5154, 0.9602], ["H", "4e", 0.2398, 0.2405, 0.7811], ["H", "4e", 0.3259, 0.5222, 0.4075], ["H", "4e", 0.3841, 0.2067, 0.9557], ["H", "4e", 0.4261, 0.0447, 0.8392], ["S", "4e", 0.0804, 0.1829, 0.8638], ["S", "4e", 0.129, 0.5192, 0.1694], ["S", "4e", 0.267, 0.0442, 0.4905], ["S", "4e", 0.3047, 0.6139, 0.8253], ["Br", "4e", 0.1185, 0.6493, 0.4764], ["Br", "4e", 0.4364, 0.1573, 0.2125]], "relaxed_in": "r²SCAN+rVV10", "starting_structure": "a measured one from the Crystallography Open Database"}, "ground_state": {"method": "r²SCAN+rVV10", "program": "dft", "energy_above_hull_meV_per_atom": 157, "band_gap_eV": 0.0, "magnetic_order": "none"}, "notes_on_the_results": {"notes": ["In so narrow a gap the coupling may have inverted the bands, which this calculation doesn't check.", "The remaining notes are on the crystal's structure and ground state.", "The ground state's Fermi level lies about 0.5 eV below a gap of about 1.3 eV, with 4 holes between them for every 64 atoms."]}, "run_times": {"this_property": ["HSE06 single point with band energies, 8 runs (64 atoms): from 50 s (6 k-points, bands at 9 k-points) to 78 s (12 k-points, bands at 10 k-points) on 32 vCPUs (AMD EPYC), summing to 8.3 min.", "HSE06 single point, 2 runs (64 atoms): 24 s (6 k-points) and 35 s (12 k-points) on 32 vCPUs (AMD EPYC).", "r²SCAN+SOC single point with band energies (64 atoms, 36 k-points, with a search for the band edges over many further k-points): 2.7 min on 16 vCPUs (AMD EPYC).", "HSE06+SOC single point with band energies, 3 runs (64 atoms, 12 k-points): from 28 min (bands at 9 k-points) to 33 min (bands at 10 k-points) on 8 vCPUs (Intel Xeon), summing to 89 min.", "r²SCAN single point, 2 runs (64 atoms): 11 s (12 k-points) and 32 s (90 k-points) on 16 vCPUs (AMD EPYC).", "r²SCAN single point with band energies (64 atoms, 54 k-points, bands at 108 k-points): 64 s on 16 vCPUs (AMD EPYC).", "Together these used 18 vCPU-hours."]}}